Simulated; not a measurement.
{"formula": "CeZnPN", "space_group": "R-3m", "property": "refractive index and optical absorption", "method": {"name": "r²SCAN by independent particles, moved to HSE06's gap, without excitons, local fields, phonons or spin–orbit coupling", "program": "dft", "known_error": "In our tests on 54 crystals with direct gaps over 1.2 eV, it missed the refractive index measured below the gap by 3% on average, while Abbe numbers were about a quarter too high, and absorption near the edge was often only half the measured."}, "notes": ["r²SCAN misplaces the f levels of Ce, so the transitions from or to them are unreliable.", "The onsets share the error of HSE06's gap. In our three tests on gaps that end in an empty f level, HSE06 without spin–orbit coupling lay 0 to 1.1 eV above the measured optical gap."], "values": {"refractive_index_at_long_wavelengths": 3.6, "electronic_permittivity": 13.0, "refractive_index_at_589_nm": 4.74, "refractive_index_at_589_nm_by_polarisation": {"across c": 4.46, "along c": 5.26}, "birefringence_at_long_wavelengths": 0.271, "birefringence_at_589_nm": 0.807, "abbe_number": null, "onset_of_direct_absorption_at_1_per_μm_eV": 1.42, "onset_above_band_gap_eV": 0.25, "onset_of_direct_absorption_at_10_per_μm_eV": 1.72, "direct_absorption_at_589_nm_per_μm": 37, "efficiency_of_an_ideal_solar_cell_0.5_μm_thick_by_direct_absorption_percent": 26.7}, "structure": {"cell": {"a": 3.938, "c": 30.756}, "sites": [["Ce", "6c", 0, 0, 0.1209], ["Zn", "6c", 0, 0, 0.3033], ["P", "6c", 0, 0, 0.386], ["N", "6c", 0, 0, 0.1948]], "relaxed_in": "r²SCAN", "starting_structure": "a calculated one, made by putting other elements into a structure from the Materials Project or the Crystallography Open Database and relaxing it with the learned potential PET-OMat"}, "ground_state": {"method": "r²SCAN", "program": "dft", "energy_above_hull_meV_per_atom": 0, "magnetic_order": "none"}, "notes_on_the_results": {"notes": ["Every transition is moved up by 0.57 eV, which makes the least direct gap 1.23 eV, as in HSE06. The band gap in HSE06 is 1.17 eV, and without phonons nothing is absorbed between the two.", "The transition across r²SCAN's least direct gap, at Γ, is forbidden or nearly so: its Kane energy 2|p|²/m is under 0.01 eV. The first transition at that point whose mean Kane energy is 1 eV or more lies 1.14 eV higher.", "The polarisations' onsets lie close together: their spread, from where one reaches 1 per μm to where all do, is 0.07 eV.", "Up to 8 eV, the mean ε₂, smoothed by 0.1 eV, has peaks of 19 at 2.4 eV and 13 at 5.6 eV.", "Light of 589 nm lies above the direct gap, so the index there is the real part of a complex one, which we haven't tested and which can change fast with the wavelength. The mean index doesn't rise from 656 nm to 486, where it is 4.70 and 3.21, so it has no Abbe number.", "Sunlight (AM1.5G) offers 41.5 mA/cm² above the band gap of 1.17 eV, of which a film 500 nm thick on a mirror, with no reflection at its front, absorbs 33.3 by direct transitions. With only the radiative loss of a perfect absorber with that gap, a film's efficiency would be 26.7%.", "The remaining notes are on the crystal's structure and ground state.", "At its size, the gap in r²SCAN is typically 20 to 40% too narrow, by our tests, and can be under half the real one."]}, "run_times": {"this_property": ["HSE06 single point with band energies (8 atoms, 121 k-points, bands at 4 k-points): 45 s on 16 vCPUs (AMD EPYC).", "r²SCAN single point with independent-particle optics (8 atoms, 338 k-points, 169-point k-mesh for the optics, 87 bands, k·p interpolation between the k-points): 33 s on 4 vCPUs (Intel Xeon).", "r²SCAN single point with independent-particle optics (8 atoms, 338 k-points, 1 k-point for the optics, 36 empty bands): 9 s on 4 vCPUs (AMD EPYC).", "Together these used 15 vCPU-minutes."]}}